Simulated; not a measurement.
{"formula": "La3SnO6", "space_group": "R-3", "property": "Seebeck coefficient against doping and temperature", "of": {"carriers": "electrons"}, "method": {"name": "Boltzmann equation at a constant relaxation time, on HSE06's bands with spin–orbit coupling, as our own script fitted them to its levels and r²SCAN's", "program": "The DFT code and BoltzTraP2 26.3.1", "known_error": "In our only tests with gaps over 1 eV in r²SCAN, on three oxides and TiCoSb, whose gaps reach 2.2 eV, it fell short of all 14 measured coefficients, typically by a third."}, "notes": ["BoltzTraP2 interpolated the bands from 66 k-points that symmetry leaves distinct, and misses further points near the edges by about 1 meV.", "Each mass is that of one parabolic band with as many electrons and the same conductivity or Seebeck coefficient.", "The values without an axis are for grains of all orientations side by side.", "While one sign of carrier conducts, the coefficient depends on how the relaxation time changes with energy, and not on its length. The second set of values has scattering in proportion to the density of states, which in doped crystals missed measurements by more, nearly always falling short, and sometimes had the wrong sign.", "The highest power factor is sought among the dopings of 10¹⁷ to 10²¹ per cm³ that give the coefficient the carriers' own sign, and leave the Fermi level within 0.5 eV of the gap.", "Doping only moves the Fermi level in the static crystal's bands, which is crude at 10²¹ per cm³. Phonon drag and polarons are left out, and whether the crystal can be so doped or so heated isn't calculated.", "The remaining notes are on the crystal's structure and ground state.", "The gap in r²SCAN is typically 20 to 30% too narrow, by our tests."], "structure": {"cell": {"a": 10.299, "c": 11.44}, "sites": [["La", "18f", 0.0394, 0.2662, 0.203], ["Sn", "3a", 0, 0, 0], ["Sn", "3b", 0, 0, 0.5], ["O", "18f", 0.0274, 0.1756, 0.8899], ["O", "18f", 0.0363, 0.2359, 0.4068]], "relaxed_in": "r²SCAN", "starting_structure": "a calculated one from the Alexandria database"}, "values": {"net_doping_per_cm3": [1e+18, 1e+19, 1e+20, 1e+21], "seebeck_coefficient_microvolt_per_K": {"300 K": [-702, -503, -304, -97], "600 K": [-726, -527, -328, -116], "900 K": [-738, -539, -340, -130]}, "seebeck_coefficient_with_scattering_by_density_of_states_microvolt_per_K": {"300 K": [-678, -480, -282, -78], "600 K": [-723, -525, -326, -123], "900 K": [-801, -603, -406, -228]}, "seebeck_coefficient_by_axis_microvolt_per_K": {"a": {"300 K": [-699, -500, -301, -93], "600 K": [-723, -524, -325, -113], "900 K": [-739, -541, -342, -134]}, "c": {"300 K": [-703, -504, -305, -98], "600 K": [-726, -528, -328, -117], "900 K": [-738, -539, -339, -129]}}, "conductivity_over_relaxation_time_1e18_per_ohm_m_s": {"300 K": [0.0062, 0.062, 0.61, 4.9], "600 K": [0.0036, 0.036, 0.35, 2.8], "900 K": [0.0024, 0.024, 0.24, 1.9]}, "conductivity_over_relaxation_time_by_axis_1e18_per_ohm_m_s": {"a": {"300 K": [0.0023, 0.023, 0.23, 1.8], "600 K": [0.0013, 0.013, 0.13, 1.0], "900 K": [0.00088, 0.0088, 0.086, 0.7]}, "c": {"300 K": [0.014, 0.14, 1.4, 11], "600 K": [0.0082, 0.081, 0.8, 6.4], "900 K": [0.0055, 0.055, 0.54, 4.4]}}, "fermi_level_above_the_conduction_band_bottom_eV": {"300 K": [-0.17, -0.1, -0.04, 0.03], "600 K": [-0.38, -0.25, -0.13, 0.0], "900 K": [-0.59, -0.41, -0.23, -0.04]}, "conductivity_mass_in_electron_masses": {"300 K": [4.5, 4.5, 4.6, 5.8], "600 K": [7.9, 7.9, 8.0, 10], "900 K": [12, 12, 12, 14]}, "seebeck_mass_in_electron_masses": {"300 K": [5.0, 5.0, 4.9, 3.5], "600 K": [3.0, 3.0, 2.9, 2.2], "900 K": [2.2, 2.2, 2.2, 1.7]}, "highest_power_factor_over_relaxation_time_1e10_W_per_m_K2_s": {"300 K": 7.6, "600 K": 5.5, "900 K": 4.2}, "doping_at_that_power_factor_per_cm3": {"300 K": 3e+20, "600 K": 4e+20, "900 K": 5e+20}, "seebeck_coefficient_at_that_power_factor_microvolt_per_K": {"300 K": -196, "600 K": -204, "900 K": -203}, "gap_of_these_bands_eV": 3.29}, "ground_state": {"method": "r²SCAN", "program": "dft", "energy_above_hull_meV_per_atom": 104, "magnetic_order": "none"}, "notes_on_the_results": {"notes": ["The bands are r²SCAN's, corrected by a fit to HSE06's own levels at 36 k-points. Near the edges the fit misses a point that is left out of it by about 1 meV, on average.", "The bands have a gap of 3.29 eV, against a gap of 2.56 eV in r²SCAN with spin–orbit coupling. HSE06 places f bands only roughly, so these results would be unreliable if the narrow f bands of La lay near a band edge, which this calculation doesn't tell.", "Within 0.3 eV of their bottom, the conduction bands have minima at a point near k = (0, 0, 0.4) (2 valleys). Here k is in the reciprocal axes of the conventional cell. Valleys with a barrier of under 15 meV between them count as one."]}, "run_times": {"this_property": ["r²SCAN+SOC single point with band energies, 3 runs (20 atoms, 32 k-points): from 15 s (bands at 6 k-points) to 54 s (bands at 80 k-points) on 16 vCPUs (AMD EPYC), summing to 1.7 min.", "Gaussian-process model of a hybrid's correction to the bands, 3 runs: 1 s each on 4 vCPUs (Intel Xeon), summing to 3 s.", "HSE06+SOC single point with band energies, 5 runs (20 atoms, 3×3×3 k-mesh, bands at 6 k-points, light settings): 1.9 to 2.9 min each on 32 vCPUs (AMD EPYC), summing to 12 min.", "BoltzTraP2, band interpolation and Boltzmann transport (20 atoms, 6 bands, 66 irreducible k-points): 3 s on 4 vCPUs (Intel Xeon).", "BoltzTraP2, band interpolation and search for valleys (20 atoms, 6 bands, 66 irreducible k-points): 2 s on 4 vCPUs (Intel Xeon).", "Together these used 6.7 vCPU-hours."]}}